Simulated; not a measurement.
{"molecule": "IrCp2", "what": "The cross section and rate for the ionisation of bis(cyclopentadienyl)iridium by electrons, with its polarisability, in the gas", "formula": "C10H10Ir", "ligands": {"Cp": "cyclopentadienyl"}, "about": "Each species is calculated as one molecule in vacuum, in its lowest form found. Molecules are chosen to fill series, and some have never been made.", "series": ["The ions of MCp2, in the gas", "The ions of IrX2, in the gas"], "method": {"structure": "The lowest form found of the neutral, a doublet, from starts that the learned potential OrbMol-v2 proposed. It was relaxed in ωB97X-D3(BJ), in PySCF.", "cross_section": "The binary-encounter-Bethe (BEB) model of Kim and Rudd (Phys. Rev. A 50, 3954), a formula with no fitted constant, on the binding and kinetic energies of Hartree–Fock orbitals from PySCF 2.15.1. Those are in def2-TZVP. The level with the largest share (96%) of the orbital that ωB97X-D3(BJ)'s ion lacks is moved to ωB97M-V's vertical ionisation energy, as is any that lies above that, and the others keep Hartree–Fock's energies, which are often too deep. The rates depend strongly on those levels, so they're rougher than the peak. It's the total over all the ions that a collision gives, but leaves out excitation followed by autoionisation. Orbitals of like energies are listed together. Atoms beyond Ne have that basis uncontracted, and SBKJC core potentials, after Huo and Kim (Chem. Phys. Lett. 319, 576). Ionisation from those cores is left out.", "on_G₀W₀'s_levels": "The same sum, on ωB97X-D3(BJ)'s orbitals in that basis, with their binding energies from PySCF's G₀W₀ (density-fitted, by analytic continuation), and with no level moved. Each estimates a band of the photoelectron spectrum, without spin–orbit coupling, though beyond about 20 eV a real band often breaks up into satellites. Levels that DFT puts deeper than 40 eV only keep DFT's energies, and are marked so. A level's make-up is Löwdin's, in the free atoms' orbitals. Each spin has levels of its own, which only roughly stand for the ion's multiplets.", "dipole_and_polarisability": "ωB97M-V without its VV10 term, in PySCF, with all electrons in x2c-TZVPPall and diffuse functions. The polarisability is the electronic part alone, from the dipole in small static fields."}, "checks_against_measurements": ["On 1 measured peak cross section of a transition metal's compound, BEB on Hartree–Fock's levels is off by 0.30 Å² (2.0%), but that is too few to judge. BEB on G₀W₀'s levels is off by 9.7%.", "The rates, and the cross sections away from the peak, aren't checked.", "On 23 measured first photoelectron bands of transition metals' compounds (mostly closed shells), G₀W₀ is off by a mean of 0.25 eV (2.6%) and at most 0.7 eV, which passes the limit of 5% that was set beforehand. Their deeper levels aren't checked.", "On 16 measured polarisabilities (of hydrides, halides, three metallocenes and OsO4), ωB97M-V is off by a mean of 0.31 Å³ (3.6%), which passes the limit of 6% that was set beforehand, as do its trends. It had no case like this one, so this counts as unchecked."], "vertical_ionisation_energy_eV": {"ωB97M-V": 4.52, "PBE0-D3(BJ)": 4.52, "r²SCAN-D4": 4.54, "B2GP-PLYP-D3(BJ)": 4.37}, "Hartree–Fock_orbitals_[binding_eV,kinetic_eV,electrons]": [[5.3, 50.0, 1, "moved to the ionisation energy"], [8.5, 28.4, 2], [9.0, 52.8, 1], [9.2, 29.3, 1], [9.3, 52.5, 1], [9.4, 29.5, 1], [9.7, 55.6, 1], [10.0, 54.1, 2], [10.1, 37.0, 1], [10.4, 55.2, 1], [10.9, 37.3, 2], [12.8, 47.1, 1], [13.6, 28.1, 2], [14.3, 36.5, 8], [15.0, 34.2, 3], [15.3, 32.5, 3], [15.3, 33.9, 1], [15.7, 27.9, 2], [16.0, 33.1, 1], [19.1, 26.4, 2], [19.6, 26.5, 2], [20.2, 35.6, 8], [26.2, 41.1, 7], [26.6, 41.3, 1], [31.9, 38.4, 3], [32.3, 36.9, 1], [64.6, 60.0, 3], [66.0, 60.0, 2], [67.2, 59.7, 1], [112.9, 45.6, 2], [305.8, 435.9, 20]], "BEB_cross_section_Å²": {"8 eV": 0.977, "10 eV": 1.92, "12 eV": 3.79, "15 eV": 6.69, "20 eV": 12.4, "30 eV": 20.8, "50 eV": 27.6, "70 eV": 28.9, "100 eV": 28.0, "200 eV": 22.1, "500 eV": 13.0, "1000 eV": 7.86}, "its_peak": {"eV": 72, "Å²": 28.9}, "BEB_rate_coefficient_for_Maxwellian_electrons_m³_per_s": {"kT = 2 eV": {"value": 3.2e-15, "with_the_methods'_highest_and_lowest_ionisation_energies": [3.2e-15, 3.5e-15]}, "kT = 3 eV": {"value": 1.3e-14, "with_the_methods'_highest_and_lowest_ionisation_energies": [1.3e-14, 1.4e-14]}, "kT = 5 eV": {"value": 5.5e-14, "with_the_methods'_highest_and_lowest_ionisation_energies": [5.5e-14, 5.7e-14]}, "kT = 10 eV": {"value": 2.3e-13, "with_the_methods'_highest_and_lowest_ionisation_energies": [2.3e-13, 2.3e-13]}}, "on_G₀W₀'s_levels": {"G₀W₀_levels_[binding_eV,kinetic_eV,electrons,make-up]": [[4.3, 54.7, 1, "59% C 2p, 38% Ir 5d"], [7.3, 53.4, 1, "86% Ir 5d"], [7.7, 53.2, 2, "86% Ir 5d"], [8.0, 52.8, 2, "85% Ir 5d"], [8.2, 53.6, 1, "84% Ir 5d"], [8.6, 30.4, 2, "97% C 2p"], [8.7, 30.6, 1, "97% C 2p"], [8.9, 30.9, 1, "97% C 2p"], [9.9, 38.9, 1, "65% C 2p, 30% Ir 5d"], [10.5, 40.0, 2, "65% C 2p, 30% Ir 5d"], [10.7, 44.2, 1, "55% C 2p, 38% Ir 5d"], [12.4, 29.1, 1, "93% C 2p"], [12.8, 33.0, 2, "86% C 2p"], [13.0, 37.0, 7, "77% C 2p"], [13.7, 34.9, 4, "71% C 2p, 26% H 1s"], [13.9, 33.7, 4, "63% C 2p, 24% H 1s"], [14.1, 26.9, 2, "81% C 2p"], [17.5, 26.8, 4, "53% C 2p, 29% H 1s"], [17.9, 36.6, 8, "48% C 2p, 26% C 2s"], [22.4, 42.0, 8, "55% C 2s, 29% C 2p"], [26.9, 38.6, 4, "62% C 2s, 25% C 2p"], [58.3, 60.7, 4, "99% Ir 5p", "DFT's"], [59.3, 60.0, 2, "97% Ir 5p", "DFT's"], [101.8, 46.7, 2, "96% Ir 5s", "DFT's"], [279.9, 435.5, 20, "99% C 1s", "DFT's"]], "BEB_cross_section_Å²": {"8 eV": 1.16, "10 eV": 3.07, "12 eV": 5.43, "15 eV": 9.55, "20 eV": 16.6, "30 eV": 26.2, "50 eV": 33.3, "70 eV": 34.4, "100 eV": 32.9, "200 eV": 25.7, "500 eV": 14.9, "1000 eV": 8.99}, "its_peak": {"eV": 68, "Å²": 34.4}, "BEB_rate_coefficient_for_Maxwellian_electrons_m³_per_s": {"kT = 2 eV": 4.4e-15, "kT = 3 eV": 1.8e-14, "kT = 5 eV": 7.5e-14, "kT = 10 eV": 2.9e-13}, "agreement": "Its first level, at 4.32 eV, is 4% below ωB97M-V's vertical ionisation energy. Its peak is 19% above that on Hartree–Fock's levels, and its rate at kT = 3 eV is 38% above theirs."}, "in_ωB97M-V": {"dipole_moment_D": 0.01, "mean_polarisability_Å³": 21.4}, "atoms_in_ωB97X-D3(BJ)_Å": "Ir 0.000 0.000 0.000; C -0.305 -0.526 2.127; C -0.928 0.726 1.872; C -1.990 0.493 0.921; C -2.118 -0.910 0.703; C -0.990 -1.517 1.329; H 0.526 -0.713 2.806; H -0.667 1.685 2.318; H -2.657 1.262 0.532; H -2.825 -1.398 0.034; H -0.748 -2.579 1.313; C 0.919 -0.723 -1.877; C 0.306 0.537 -2.123; C 1.002 1.517 -1.323; C 2.126 0.899 -0.701; C 1.984 -0.503 -0.926; H 0.650 -1.676 -2.328; H -0.524 0.734 -2.799; H 0.768 2.582 -1.301; H 2.837 1.377 -0.030; H 2.646 -1.279 -0.543", "run_times": ["ωB97X-D3(BJ) relaxations of a neutral species, with its vibrations, and its single points in four functionals and with spin–orbit coupling, and its ions at that structure, its Hartree–Fock orbitals and its dipole in small fields, in PySCF (21 atoms): 3,455 s on 16 vCPUs (AMD EPYC).", "ωB97X-D3(BJ) single points of a neutral and its cation, with the neutral's Hartree–Fock orbitals and G0W0 levels, in PySCF (21 atoms): 482 s on 16 vCPUs (Intel Xeon)."]}